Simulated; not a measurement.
{"formula": "Y2ZrZn", "space_group": "P4/mmm", "property": "relaxed structure and formation energy", "method": {"name": "r²SCAN", "program": "dft", "known_error": "On alloys and other crystals with few anions or none in our tests, it missed measured formation enthalpies by 0.05 eV per atom and volumes by 1.5% on average. Its competing phases and elements may have used any of our builds. Put on one zero, their energies agreed within 0.13 meV per atom in nine of ten, but about one magnetic run in fifty ended in another state."}, "notes": ["A learned potential took the relaxation's first steps, and DFT finished it. No distortion of lower symmetry was looked for, except any that an order of spins or orbitals brings, so the crystal may be unstable against one.", "The hull is built from a list of measured and predicted phases of these elements, in the same method. Most of those were relaxed by a learned potential and then loosely by DFT, which in a few left the potential's cell as it was.", "In our tests the cohesive energies of 22 transition metals missed by 0.4 eV per atom on average, and a compound carries its elements' errors in proportion.", "The states at the Fermi level are averaged over about 0.1 eV.", "The formation energy is relative to hcp Y (ferromagnetic in r²SCAN, unlike the real metal; the moments lower that metal by about 40 meV per Y atom), ω-Zr (lower in r²SCAN than its usual form) and hcp Zn.", "Our list of phases has no other structure of this formula, so none was compared.", "r²SCAN can give a metal moments that are too large, or that the real one lacks, and can choose the wrong order."], "values": {"formation_energy_eV_per_atom": -0.116, "energy_above_hull_meV_per_atom": 88, "cohesive_energy_eV_per_atom": 3.97, "band_gap_eV": 0.0, "states_at_fermi_level_per_eV_per_atom": 0.7, "unenhanced_sommerfeld_coefficient_mJ_per_K2_per_mol_of_atoms": 1.66, "density_g_per_cm3": 5.49, "volume_Å3_per_atom": 25.27, "magnetic_order": "antiferromagnetic", "kind_of_order_is_decided_in_this_method": true, "net_moment_μB_per_formula_unit": 0.0, "dimensions_of_bonding": 3, "is_polar": false, "nearest_neighbours_Å": {"Y–Zn": 3.09, "Y–Zr": 3.38}, "neighbours": {"Y": "4 Zn at 3.09 Å, 4 Zr at 3.38 Å and 4 Y at 3.46 Å", "Zr": "8 Y at 3.38 Å and 4 Zr at 3.46 Å [cuboctahedron]", "Zn": "8 Y at 3.09 Å"}, "shortest_distances_of_other_pairs_Å": {"Zn–Zn": 3.46}, "lowest_mixture_of_other_formulas": [{"formula": "Y2Zn", "space_group": "Pnma", "share_of_atoms": 0.75, "formation_energy_eV_per_atom": -0.273, "structure_is_from": "OQMD"}, {"formula": "Zr", "share_of_atoms": 0.25}], "energy_above_that_mixture_meV_per_atom": 88}, "structure": {"cell": {"a": 3.463, "c": 8.43}, "sites": [["Y", "2g", 0, 0, 0.2765], ["Zr", "1c", 0.5, 0.5, 0], ["Zn", "1d", 0.5, 0.5, 0.5]], "relaxed_in": "r²SCAN", "before_relaxation": {"source": "a calculated one from the Alexandria database", "space_group": "P4/mmm", "cell": {"a": 3.44, "c": 8.509}, "sites": [["Y", "2g", 0, 0, 0.2727], ["Zr", "1c", 0.5, 0.5, 0], ["Zn", "1d", 0.5, 0.5, 0.5]]}}, "run_times": {"relaxation_and_ground_state": ["The learned potential PET-MAD, first guess at the structure, which DFT may not use (4 atoms): 17 s on 4 vCPUs (AMD EPYC).", "r²SCAN single point, 14 runs: from 6 s (4 atoms, 512 k-points, light settings) to 34 s (8 atoms, 216 k-points, spin-polarised, light settings) on 4 vCPUs (AMD EPYC), summing to 3.0 min.", "r²SCAN single point (8 atoms, 1,176 k-points, spin-polarised): 19 s on 16 vCPUs (AMD EPYC).", "r²SCAN relaxation, 2 runs (4 atoms, 384 k-points, 5 steps): 13 to 16 s each on 4 vCPUs (AMD EPYC).", "r²SCAN relaxation, 3 runs (4 steps): from 10 s (4 atoms, 2,250 k-points) to 14 s (8 atoms, 192 k-points, spin-polarised) on 16 vCPUs (AMD EPYC), summing to 35 s.", "r²SCAN single point with band energies (8 atoms, 1,176 k-points, bands at 121 k-points, spin-polarised): 28 s on 16 vCPUs (AMD EPYC).", "Together these used 37 vCPU-minutes."]}}